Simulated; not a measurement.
{"formula": "MgMoF5", "space_group": "C2/c", "property": "relaxed structure and formation energy", "method": {"name": "r²SCAN+U (U = 2.7 eV on Mo)", "program": "dft", "known_error": "On oxides and halides with a U in our tests, it missed measured formation enthalpies by 0.03 eV per atom and volumes by 1% on average. Its competing phases and elements may have used one too. Put on one zero, their energies agreed within 0.13 meV per atom in nine of ten, but about one magnetic run in fifty ended in another state."}, "notes": ["The hull is built from a list of measured and predicted phases of these elements, in the same method. Most of those were relaxed by a learned potential and then loosely by DFT, which in a few left the potential's cell as it was.", "The energies of the metals with a U, and of O₂, F₂ and Cl₂, each have a shift that is fitted to measured formation enthalpies.", "In our tests on fluorides of Cr and Co, the method favoured the metal's higher valence by about 0.2 eV per metal atom, which bears on the energy above the hull.", "A label such as F1 counts that element's sites, in the structure's order.", "The formation energy is relative to hcp Mg, Mo's fitted energy and F₂'s fitted energy.", "The gap in r²SCAN+U may be too narrow, but a U on Mo or W can also open a gap in a crystal that is really a metal.", "r²SCAN+U can choose the wrong magnetic order, or give one to a crystal that really has none."], "caution": "Some of these results are doubtful; see the notes after them.", "structure": {"cell": {"a": 8.637, "b": 6.405, "c": 7.533, "beta": 115.15}, "sites": [["Mg", "4e", 0, 0.4783, 0.25], ["Mo", "4a", 0, 0, 0], ["F", "4e", 0, 0.1427, 0.25], ["F", "8f", 0.0198, 0.3112, 0.9488], ["F", "8f", 0.243, 0.4543, 0.3557]], "relaxed_in": "r²SCAN+U (U = 2.7 eV on Mo)", "before_relaxation": {"source": "a calculated one from the Alexandria database", "space_group": "C2/c", "cell": {"a": 8.826, "b": 6.505, "c": 7.774, "beta": 116.07}, "sites": [["Mg", "4e", 0, 0.4835, 0.25], ["Mo", "4a", 0, 0, 0], ["F", "4e", 0, 0.1379, 0.25], ["F", "8f", 0.0207, 0.3104, 0.9465], ["F", "8f", 0.2413, 0.455, 0.3565]]}}, "values": {"formation_energy_eV_per_atom": -3.177, "energy_above_hull_meV_per_atom": 69, "band_gap_eV": 4.27, "gap_is_direct": false, "least_direct_gap_eV": 4.29, "density_g_per_cm3": 3.79, "volume_Å3_per_atom": 13.47, "magnetic_order": "antiferromagnetic", "kind_of_order_is_decided_in_this_method": true, "net_moment_μB_per_formula_unit": 0.0, "dimensions_of_bonding": 3, "is_polar": false, "nearest_neighbours_Å": {"Mg–F": 1.91, "Mo–F": 2.04}, "neighbours": {"Mg": "7 F (5 at 1.91 to 2.15 and 2 at 2.58 Å) [distorted MgF₇ pentagonal bipyramid]", "Mo": "6 F (2 at 2.04, 2 at 2.05 and 2 at 2.09 Å) [MoF₆ octahedron, angles 77 to 103°]", "F1": "2 Mo at 2.09 Å and 1 Mg at 2.15 Å", "F2": "2 Mg at 1.97 and 2.58 Å and 1 Mo at 2.05 Å", "F3": "1 Mg at 1.91 Å and 1 Mo at 2.04 Å"}, "shortest_distances_of_other_pairs_Å": {"Mg–Mo": 3.6, "Mo–Mo": 3.77, "Mg–Mg": 3.78}, "lowest_mixture_of_other_formulas": [{"formula": "MoF3", "space_group": "R-3c", "share_of_atoms": 0.571, "formation_energy_eV_per_atom": -2.795, "structure_is_from": "the Materials Project"}, {"formula": "MgF2", "space_group": "P4_2/mnm", "share_of_atoms": 0.429, "formation_energy_eV_per_atom": -3.849, "structure_is_from": "the Materials Project"}], "energy_above_that_mixture_meV_per_atom": 69}, "notes_on_the_results": {"notes": ["DFT reaches this structure both by itself and after a learned potential has taken the relaxation's first steps. No distortion of lower symmetry was looked for, except any that an order of spins or orbitals brings, so the crystal may be unstable against one.", "Through its 7 F, Mg shares edges with 2 Mg and 2 Mo, and corners with 4 Mo. Through its 6 F, Mo shares edges with 2 Mg, and corners with 4 Mg and 2 Mo (Mo–F–Mo 128°).", "Another structure of this formula, one from the Materials Project in space group P2_1/c, lies 6 meV per atom above the crystal.", "In rougher runs, whose k-points may differ, another magnetic order lies only 2.4 meV per Mo above the one that is given, and has a gap in r²SCAN+U that is about 0.3 eV narrower.", "Occupations of the d shells' natural orbitals, out of 1 for each spin, with U = 2.7 eV on Mo: Mo, majority 0.98 × 3, 0.23, 0.21 and minority 0.21, 0.19, 0.10, 0.09, 0.07.", "The band gap is indirect, from the zone-boundary point k = (1, 0, −0.5) to Γ. The least direct gap lies at the zone-boundary point k = (1, 0, 0). Here k is in the reciprocal axes of the conventional cell."]}, "run_times": {"relaxation_and_ground_state": ["The learned potential PET-MAD, first guess at the structure, which DFT may not use (14 atoms): 11 s on 4 vCPUs (AMD EPYC).", "r²SCAN+U single point, 8 runs (14 atoms): from 13 s (63 k-points, spin-polarised, light settings) to 21 s (60 k-points, spin-polarised, light settings) on 4 vCPUs, summing to 2.3 min.", "r²SCAN+U single point, 9 runs (spin-polarised): from 8 s (14 atoms, 63 k-points, light settings) to 26 s (14 atoms, 245 k-points) on 16 vCPUs (AMD EPYC), summing to 1.8 min.", "r²SCAN+U relaxation, 4 runs (14 atoms, spin-polarised): from 9 s (63 k-points, 2 steps) to 32 s (245 k-points, 4 steps) on 16 vCPUs (AMD EPYC), summing to 62 s.", "r²SCAN+U single point with band energies, 3 runs (14 atoms, 245 k-points, spin-polarised): from 20 s (bands at 17 k-points) to 38 s (bands at 213 k-points) on 16 vCPUs (AMD EPYC), summing to 81 s.", "Together these used 77 vCPU-minutes."]}}